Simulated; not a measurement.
{"formula": "CsPdHBr6", "space_group": "P-1", "property": "effective masses", "method": {"name": "r²SCAN+rVV10 without spin–orbit coupling or phonons, as the bare bands' conductivity masses, averaged over each edge's carriers at 300 K", "program": "The DFT code and BoltzTraP2 26.3.1"}, "notes": ["A carrier's mass is the harmonic mean over directions.", "The distance to the next band is the least at one k-point, among the states within 0.1 eV of the edge.", "Coordinates of k are in the reciprocal axes of the conventional cell."], "caution": "Some of these results are doubtful; see the notes after them.", "values": {"electron_mass_mₑ": 0.58, "electron_masses_by_direction_mₑ": {"at 3° from c": 0.24, "at 21° from the normal to the bc plane": 1.4, "at 9° from [1−10]": 3.2}, "electron_density_of_states_mass_mₑ": 1.1, "effective_density_of_conduction_states_at_300_K_per_cm3": 3.1e+19, "conduction_bottom_at": "zone-boundary point k = (0.5, 0, 0)", "distance_to_the_next_conduction_band_eV": 0.35, "hole_mass_mₑ": 2.0, "hole_masses_by_direction_mₑ": {"at 25° from [110]": 0.99, "at 2° from c": 2.2, "at 5° from [1−10]": 31}, "hole_density_of_states_mass_mₑ": 5.4, "effective_density_of_valence_states_at_300_K_per_cm3": 3.1e+20, "valence_top_at": "near k = (0.37, −0.33, 0.44)", "distance_to_the_next_valence_band_eV": 0.18}, "structure": {"cell": {"a": 6.365, "b": 6.706, "c": 7.848, "alpha": 102.62, "beta": 106.36, "gamma": 112.61}, "sites": [["Cs", "1a", 0, 0, 0], ["Pd", "1g", 0, 0.5, 0.5], ["H", "1h", 0.5, 0.5, 0.5], ["Br", "2i", 0.0862, 0.5784, 0.2237], ["Br", "2i", 0.3635, 0.8828, 0.7207], ["Br", "2i", 0.2688, 0.3104, 0.542]], "relaxed_in": "r²SCAN+rVV10", "starting_structure": "a calculated one from the Alexandria database"}, "ground_state": {"method": "r²SCAN+rVV10", "program": "dft", "energy_above_hull_meV_per_atom": 54, "magnetic_order": "none"}, "notes_on_the_results": {"notes": ["HSE06 puts the valence top near k = (0.11, 0.1, −0.09), so the holes' masses may differ from these.", "The gap of these bands, 0.69 eV, is well under HSE06's with spin–orbit coupling, 1.33, so a light band's mass is probably too light.", "The remaining notes are on the crystal's structure and ground state.", "In our tests on compounds of Rh, Ir, Pd, Pt or Au with oxygen or a halogen, so narrow a gap in r²SCAN+rVV10 was typically 45 to 65% narrower than HSE06's, which may itself be too wide."], "on_the_method": {"known_error": "These bands' gap is far from HSE06's, which our tests don't cover, and a light band's mass can then be off by a factor of two or more."}}, "run_times": {"this_property": ["r²SCAN+rVV10 single point with band energies, 6 runs (9 atoms, 100 k-points): from 7 s (bands at 1 k-point) to 18 s (bands at 106 k-points) on 16 vCPUs, summing to 61 s.", "BoltzTraP2, band interpolation and Boltzmann transport (9 atoms, 6 bands, 620 irreducible k-points): 10 s on 4 vCPUs (AMD EPYC).", "Together these used 17 vCPU-minutes."]}}